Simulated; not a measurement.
{"formula": "C2H4LiO5P", "space_group": "P2_1/c", "property": "electric field gradients and quadrupole couplings", "method": {"name": "r²SCAN+rVV10", "program": "dft", "known_error": "In our tests on 74 crystals, 83 quadrupole couplings of various elements lay typically 10% from the measured ones, and within 25% four times in five, though small ones can be far off."}, "notes": ["The gradients are for atoms at rest. Vzz is the tensor's principal value of largest size. A coupling is the size of eQVzz/h, for the isotope's tabulated quadrupole moment Q (Stone, IAEA, INDC(NDS)-0833, 2021). A site's number counts its element's sites in the structure's order.", "Our tests had no ²H. Where water or a CH₃, NH₃ or NH₄ group turns, a measured coupling is an average, and can be far smaller.", "The remaining notes are on the crystal's structure and ground state.", "The gap in r²SCAN+rVV10 is typically 20 to 30% too narrow, by our tests."], "caution": "Some of these results are doubtful; see the notes after them.", "structure": {"cell": {"a": 6.393, "b": 10.513, "c": 7.283, "beta": 94.64}, "sites": [["Li", "4e", 0.0995, 0.1774, 0.4302], ["H", "4e", 0.0904, 0.0968, 0.0838], ["H", "4e", 0.2788, 0.5516, 0.1042], ["H", "4e", 0.3887, 0.7362, 0.6534], ["H", "4e", 0.4063, 0.5925, 0.5286], ["C", "4e", 0.3898, 0.633, 0.6649], ["C", "4e", 0.4347, 0.094, 0.699], ["P", "4e", 0.1369, 0.5848, 0.7383], ["O", "4e", 0.0318, 0.1473, 0.8883], ["O", "4e", 0.1229, 0.0654, 0.2152], ["O", "4e", 0.1305, 0.6124, 0.9406], ["O", "4e", 0.3538, 0.167, 0.5834], ["O", "4e", 0.3822, 0.5269, 0.2106]], "relaxed_in": "r²SCAN+rVV10", "starting_structure": "a measured one from the Crystallography Open Database"}, "values": {"sites": {"Li": {"Vzz_1e21_V_per_m2": 0.068, "asymmetry": 0.89, "Vzz_axis": "at 45° to its shortest bond (to O)", "isotope": "7Li", "quadrupole_coupling_size_MHz": 0.066, "highest_NQR_line_MHz": 0.037}, "H1": {"Vzz_1e21_V_per_m2": 2.22, "asymmetry": 0.16, "isotope": "2H", "quadrupole_coupling_size_MHz": 0.153, "highest_NQR_line_MHz": 0.121}, "H2": {"Vzz_1e21_V_per_m2": 2.37, "asymmetry": 0.14, "isotope": "2H", "quadrupole_coupling_size_MHz": 0.164, "highest_NQR_line_MHz": 0.129}, "H3": {"Vzz_1e21_V_per_m2": 2.77, "asymmetry": 0.03, "isotope": "2H", "quadrupole_coupling_size_MHz": 0.192, "highest_NQR_line_MHz": 0.145}, "H4": {"Vzz_1e21_V_per_m2": 2.7, "asymmetry": 0.04, "isotope": "2H", "quadrupole_coupling_size_MHz": 0.186, "highest_NQR_line_MHz": 0.142}, "C1": {"Vzz_1e21_V_per_m2": 0.9, "asymmetry": 0.9}, "C2": {"Vzz_1e21_V_per_m2": 3.83, "asymmetry": 0.79}, "P": {"Vzz_1e21_V_per_m2": 4.13, "asymmetry": 0.34}, "O1": {"Vzz_1e21_V_per_m2": 8.05, "asymmetry": 0.38, "isotope": "17O", "quadrupole_coupling_size_MHz": 4.98, "highest_NQR_line_MHz": 1.46}, "O2": {"Vzz_1e21_V_per_m2": 10.9, "asymmetry": 0.88, "isotope": "17O", "quadrupole_coupling_size_MHz": 6.72, "highest_NQR_line_MHz": 1.81}, "O3": {"Vzz_1e21_V_per_m2": 8.14, "asymmetry": 0.31, "isotope": "17O", "quadrupole_coupling_size_MHz": 5.04, "highest_NQR_line_MHz": 1.48}, "O4": {"Vzz_1e21_V_per_m2": -14.4, "asymmetry": 0.24, "isotope": "17O", "quadrupole_coupling_size_MHz": 8.9, "highest_NQR_line_MHz": 2.64}, "O5": {"Vzz_1e21_V_per_m2": 12.5, "asymmetry": 0.24, "isotope": "17O", "quadrupole_coupling_size_MHz": 7.74, "highest_NQR_line_MHz": 2.3}}}, "ground_state": {"method": "r²SCAN+rVV10", "program": "dft", "energy_above_hull_meV_per_atom": 110, "magnetic_order": "none"}, "notes_on_the_results": {"notes": ["Where the asymmetry is near 1, Vzz's sign and axis say little."]}, "run_times": {"this_property": ["r²SCAN+rVV10 single point with electric field gradients (52 atoms, 84 k-points): 18 s on 16 vCPUs (AMD EPYC)."]}}